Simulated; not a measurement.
{"formula": "K3Y(BO3)2", "space_group": "Pnnm", "property": "elastic stiffness", "method": {"name": "r²SCAN, from the stresses under strains of about 1% with the atoms relaxed, at 0 K", "program": "dft", "known_error": "In our tests of r²SCAN on semiconductors and insulators without moments, the bulk modulus was typically 6% from the measured one (167 crystals), and the shear modulus 4%, mostly too high (57)."}, "notes": ["The constants are the independent ones, in Voigt's notation, with x along a and y in the plane of a and b.", "The first three moduli are a polycrystal's, as Hill's means of Reuss's and Voigt's bounds, and they give the sound speeds and the Debye temperature. The hydrostatic bulk modulus is a single crystal's, in the limit of zero pressure. The minimum conductivity is Cahill's estimate of what vibrations alone would carry in the same solid fully disordered, at high temperature, and isn't the crystal's.", "An elastically stable crystal can still have unstable vibrations.", "The remaining notes are on the crystal's structure and ground state.", "The gap in r²SCAN is typically 20 to 30% too narrow, by our tests."], "caution": "Some of these results are doubtful; see the notes after them.", "values": {"bulk_modulus_GPa": 77.1, "shear_modulus_GPa": 20.6, "young_modulus_GPa": 56.9, "poisson_ratio": 0.38, "elastically_stable": true, "elastic_constants_GPa": {"C11": 75.1, "C12": 58.3, "C13": 37.7, "C22": 191, "C23": 66.7, "C33": 191, "C44": 60.3, "C55": 3.5, "C66": 3.9}, "density_g_per_cm3": 3.05, "hydrostatic_bulk_modulus_GPa": 67.3, "bulk_modulus_bounds_GPa": [67.3, 87.0], "shear_modulus_bounds_GPa": [8.1, 33.2], "universal_anisotropy_index": 16, "bulk_over_shear_modulus": 3.74, "young_moduli_along_x_y_z_GPa": [55.5, 138, 162], "linear_compressibilities_along_x_y_z_per_TPa": [11.3, 0.84, 2.71], "longitudinal_sound_speed_km_per_s": 5.86, "transverse_sound_speed_km_per_s": 2.6, "mean_sound_speed_km_per_s": 2.94, "debye_temperature_K": 357, "minimum_lattice_thermal_conductivity_W_per_m_K": 1.0}, "structure": {"cell": {"a": 6.8, "b": 9.366, "c": 5.533}, "sites": [["K", "2a", 0, 0, 0], ["K", "4g", 0.2286, 0.3322, 0], ["Y", "2d", 0, 0.5, 0.5], ["B", "4g", 0.2366, 0.666, 0], ["O", "4g", 0.3071, 0.8046, 0], ["O", "8h", 0.2002, 0.5968, 0.2164]], "relaxed_in": "r²SCAN", "starting_structure": "a calculated one from the Materials Project"}, "ground_state": {"method": "r²SCAN", "program": "dft", "energy_above_hull_meV_per_atom": 0, "magnetic_order": "none"}, "notes_on_the_results": {"notes": ["The crystal is so anisotropic that its polycrystal's shear modulus, and what follows from that, is only a rough guide."]}, "run_times": {"this_property": ["r²SCAN relaxation in a fixed cell for the elastic constants, 7 runs (24 atoms, 72 k-points): from 11 s (3 steps) to 18 s (6 steps) on 16 vCPUs (AMD EPYC), summing to 1.9 min."]}}